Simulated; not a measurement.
{"series": "A free film of monoclinic (P2₁/c) Hf0.5Zr0.5O2 with (111) faces, 5 layers of cations thick, at its crystal's own lattice, with n × (HF taken up) on each face of the cell", "what_changes": "the number n", "about": "These values are gathered from the members' own records, and the series may have further members that aren't given here. A pair of members is compared in the methods that have both. The methods disagree on it if two put it in opposite orders, each by more than any stated margin, and it's otherwise too close to tell if one is within that margin. Signs are counted likewise. A percentage is null where the mean size is within the margin. Agreement between methods doesn't show that they're right.", "quantities": [{"quantity": "the mean surface energy of its two faces, against free HF at 0 K, in J/m²", "methods_and_checks": ["Single points, in VASP unless another code is named, on r²SCAN+rVV10 structures that the learned potential PET-MAD searched, at 0 K with static nuclei. One-shot HSE06 is HSE06's energy and levels on r²SCAN+rVV10's orbitals, without self-consistency. It hasn't been checked against measurements. A search with twice the effort, from another seed, found a lower form, by over 0.02 J/m², in 3 of 34 films with an ending or moved ions that keep their phase. The largest gain was 0.09 J/m², or 8% of their mean surface energy. The records give the forms so found, but a film with no such start may have missed as much."], "members": [{"member": "n = 1", "r²SCAN+rVV10": 0.878, "r²SCAN": 0.679, "PBEsol": 0.649, "LDA": 0.772, "one-shot HSE06": 0.618}, {"member": "n = 4", "r²SCAN+rVV10": -0.841, "r²SCAN": -0.916, "PBEsol": -0.833, "LDA": -1.09, "one-shot HSE06": -0.783}], "agreement": {"margin": 0.02, "all methods": {"on_each_member's_sign": {"agree": 2, "disagree": 0}, "on_each_pair's_order": {"agree": 1, "disagree": 0}}, "r²SCAN against r²SCAN+rVV10": {"on_each_member's_sign": {"agree": 2, "disagree": 0}, "on_each_pair's_order": {"agree": 1, "disagree": 0}, "mean_difference": -0.137, "mean_absolute_difference_as_percent_of_the_mean_size": 15.9, "mean_absolute_difference_in_changes_between_members_as_percent_of_their_mean_size": 7.2}, "PBEsol against r²SCAN+rVV10": {"on_each_member's_sign": {"agree": 2, "disagree": 0}, "on_each_pair's_order": {"agree": 1, "disagree": 0}, "mean_difference": -0.11, "mean_absolute_difference_as_percent_of_the_mean_size": 13.8, "mean_absolute_difference_in_changes_between_members_as_percent_of_their_mean_size": 13.8}, "LDA against r²SCAN+rVV10": {"on_each_member's_sign": {"agree": 2, "disagree": 0}, "on_each_pair's_order": {"agree": 1, "disagree": 0}, "mean_difference": -0.178, "mean_absolute_difference_as_percent_of_the_mean_size": 20.7, "mean_absolute_difference_in_changes_between_members_as_percent_of_their_mean_size": 8.3}, "one-shot HSE06 against r²SCAN+rVV10": {"on_each_member's_sign": {"agree": 2, "disagree": 0}, "on_each_pair's_order": {"agree": 1, "disagree": 0}, "mean_difference": -0.101, "mean_absolute_difference_as_percent_of_the_mean_size": 18.5, "mean_absolute_difference_in_changes_between_members_as_percent_of_their_mean_size": 18.5}}}, {"quantity": "the film's energy over the compound's usual crystal, against free HF at 0 K, in meV per cation", "methods_and_checks": ["Single points, in VASP unless another code is named, on r²SCAN+rVV10 structures that the learned potential PET-MAD searched, at 0 K with static nuclei. One-shot HSE06 is HSE06's energy and levels on r²SCAN+rVV10's orbitals, without self-consistency. It hasn't been checked against measurements. A search with twice the effort, from another seed, found a lower form, by over 0.02 J/m², in 3 of 34 films with an ending or moved ions that keep their phase. The largest gain was 0.09 J/m², or 8% of their mean surface energy. The records give the forms so found, but a film with no such start may have missed as much."], "members": [{"member": "n = 1", "r²SCAN+rVV10": 268.4, "r²SCAN": 207.5, "PBEsol": 198.5, "LDA": 235.9, "one-shot HSE06": 188.9}, {"member": "n = 4", "r²SCAN+rVV10": -257.2, "r²SCAN": -279.9, "PBEsol": -254.6, "LDA": -333.1, "one-shot HSE06": -239.4}], "agreement": {"margin": 3.0, "all methods": {"on_each_member's_sign": {"agree": 2, "disagree": 0}, "on_each_pair's_order": {"agree": 1, "disagree": 0}}, "r²SCAN against r²SCAN+rVV10": {"on_each_member's_sign": {"agree": 2, "disagree": 0}, "on_each_pair's_order": {"agree": 1, "disagree": 0}, "mean_difference": -41.8, "mean_absolute_difference_as_percent_of_the_mean_size": 15.9, "mean_absolute_difference_in_changes_between_members_as_percent_of_their_mean_size": 7.3}, "PBEsol against r²SCAN+rVV10": {"on_each_member's_sign": {"agree": 2, "disagree": 0}, "on_each_pair's_order": {"agree": 1, "disagree": 0}, "mean_difference": -33.6, "mean_absolute_difference_as_percent_of_the_mean_size": 13.8, "mean_absolute_difference_in_changes_between_members_as_percent_of_their_mean_size": 13.8}, "LDA against r²SCAN+rVV10": {"on_each_member's_sign": {"agree": 2, "disagree": 0}, "on_each_pair's_order": {"agree": 1, "disagree": 0}, "mean_difference": -54.2, "mean_absolute_difference_as_percent_of_the_mean_size": 20.6, "mean_absolute_difference_in_changes_between_members_as_percent_of_their_mean_size": 8.3}, "one-shot HSE06 against r²SCAN+rVV10": {"on_each_member's_sign": {"agree": 2, "disagree": 0}, "on_each_pair's_order": {"agree": 1, "disagree": 0}, "mean_difference": -30.8, "mean_absolute_difference_as_percent_of_the_mean_size": 18.5, "mean_absolute_difference_in_changes_between_members_as_percent_of_their_mean_size": 18.5}}}, {"quantity": "the film's gap, in eV", "methods_and_checks": ["Single points, in VASP unless another code is named, on r²SCAN+rVV10 structures that the learned potential PET-MAD searched, at 0 K with static nuclei. One-shot HSE06 is HSE06's energy and levels on r²SCAN+rVV10's orbitals, without self-consistency. The crystals' ionisation energies in HSE06, one-shot or self-consistent, against 9 from photoemission on oxides and GaN: 7% off on average (our mark is 10%), and 3 are too large in size; the changes between them are 71% off (mark 50%), and 24 of 27 go the right way. This missed our marks. A search with twice the effort, from another seed, found a lower form, by over 0.02 J/m², in 3 of 34 films with an ending or moved ions that keep their phase. The largest gain was 0.09 J/m², or 8% of their mean surface energy. The records give the forms so found, but a film with no such start may have missed as much. With hydrogen on the faces, the levels depend on which of several nearly tied arrangements is lowest. In 33 of our first 94 watered films with several forms, those within 0.1 eV of each other differed by over 0.5 eV in the vacuum's step, and by up to 1.9 eV, or 30% of an ionisation energy. One-shot gaps are wider than self-consistent ones by 10% in TiO2, 32% in CeO2, and within 5% of them in our other compounds that had both."], "members": [{"member": "n = 1", "r²SCAN+rVV10": 4.37, "one-shot HSE06": 5.56}, {"member": "n = 4", "r²SCAN+rVV10": 4.36, "one-shot HSE06": 5.56}], "agreement": {"margin": 0.05, "one-shot HSE06 against r²SCAN+rVV10": {"on_each_member's_sign": {"agree": 2, "disagree": 0}, "on_each_pair's_order": {"agree": 0, "disagree": 0, "too_close_to_tell": 1}, "mean_difference": 1.19, "mean_absolute_difference_as_percent_of_the_mean_size": 27.4, "mean_absolute_difference_in_changes_between_members_as_percent_of_their_mean_size": null}}}, {"quantity": "the crystal's ionisation energy through the film's faces, as their mean, in eV", "methods_and_checks": ["Single points, in VASP unless another code is named, on r²SCAN+rVV10 structures that the learned potential PET-MAD searched, at 0 K with static nuclei. One-shot HSE06 is HSE06's energy and levels on r²SCAN+rVV10's orbitals, without self-consistency. The crystals' ionisation energies in HSE06, one-shot or self-consistent, against 9 from photoemission on oxides and GaN: 7% off on average (our mark is 10%), and 3 are too large in size; the changes between them are 71% off (mark 50%), and 24 of 27 go the right way. This missed our marks. A search with twice the effort, from another seed, found a lower form, by over 0.02 J/m², in 3 of 34 films with an ending or moved ions that keep their phase. The largest gain was 0.09 J/m², or 8% of their mean surface energy. The records give the forms so found, but a film with no such start may have missed as much. With hydrogen on the faces, the levels depend on which of several nearly tied arrangements is lowest. In 33 of our first 94 watered films with several forms, those within 0.1 eV of each other differed by over 0.5 eV in the vacuum's step, and by up to 1.9 eV, or 30% of an ionisation energy. One-shot gaps are wider than self-consistent ones by 10% in TiO2, 32% in CeO2, and within 5% of them in our other compounds that had both."], "members": [{"member": "n = 1", "r²SCAN+rVV10": 7.69, "one-shot HSE06": 8.42}, {"member": "n = 4", "r²SCAN+rVV10": 7.86, "one-shot HSE06": 8.59}], "agreement": {"margin": 0.05, "one-shot HSE06 against r²SCAN+rVV10": {"on_each_member's_sign": {"agree": 2, "disagree": 0}, "on_each_pair's_order": {"agree": 1, "disagree": 0}, "mean_difference": 0.73, "mean_absolute_difference_as_percent_of_the_mean_size": 9.4, "mean_absolute_difference_in_changes_between_members_as_percent_of_their_mean_size": 0.0}}}, {"quantity": "the energy of the change from the bare film, against free HF at 0 K, in eV for each (HF taken up)", "methods_and_checks": ["Single points, in VASP unless another code is named, on r²SCAN+rVV10 structures that the learned potential PET-MAD searched, at 0 K with static nuclei. One-shot HSE06 is HSE06's energy and levels on r²SCAN+rVV10's orbitals, without self-consistency. It hasn't been checked against measurements. A search with twice the effort, from another seed, found a lower form, by over 0.02 J/m², in 3 of 34 films with an ending or moved ions that keep their phase. The largest gain was 0.09 J/m², or 8% of their mean surface energy. The records give the forms so found, but a film with no such start may have missed as much."], "members": [{"member": "n = 1", "r²SCAN+rVV10": -2.341, "r²SCAN": -2.237, "PBEsol": -2.111, "LDA": -2.468, "one-shot HSE06": -2.067}, {"member": "n = 4", "r²SCAN+rVV10": -1.899, "r²SCAN": -1.778, "PBEsol": -1.66, "LDA": -2.039, "one-shot HSE06": -1.588}], "agreement": {"margin": 0.03, "all methods": {"on_each_member's_sign": {"agree": 2, "disagree": 0}, "on_each_pair's_order": {"agree": 1, "disagree": 0}}, "r²SCAN against r²SCAN+rVV10": {"on_each_member's_sign": {"agree": 2, "disagree": 0}, "on_each_pair's_order": {"agree": 1, "disagree": 0}, "mean_difference": 0.113, "mean_absolute_difference_as_percent_of_the_mean_size": 5.3, "mean_absolute_difference_in_changes_between_members_as_percent_of_their_mean_size": 3.8}, "PBEsol against r²SCAN+rVV10": {"on_each_member's_sign": {"agree": 2, "disagree": 0}, "on_each_pair's_order": {"agree": 1, "disagree": 0}, "mean_difference": 0.235, "mean_absolute_difference_as_percent_of_the_mean_size": 11.1, "mean_absolute_difference_in_changes_between_members_as_percent_of_their_mean_size": 2.0}, "LDA against r²SCAN+rVV10": {"on_each_member's_sign": {"agree": 2, "disagree": 0}, "on_each_pair's_order": {"agree": 1, "disagree": 0}, "mean_difference": -0.133, "mean_absolute_difference_as_percent_of_the_mean_size": 6.3, "mean_absolute_difference_in_changes_between_members_as_percent_of_their_mean_size": 2.9}, "one-shot HSE06 against r²SCAN+rVV10": {"on_each_member's_sign": {"agree": 2, "disagree": 0}, "on_each_pair's_order": {"agree": 1, "disagree": 0}, "mean_difference": 0.292, "mean_absolute_difference_as_percent_of_the_mean_size": 13.8, "mean_absolute_difference_in_changes_between_members_as_percent_of_their_mean_size": 8.4}}}, {"quantity": "the mean surface stress, in N/m", "methods_and_checks": ["Single points, in VASP unless another code is named, on r²SCAN+rVV10 structures that the learned potential PET-MAD searched, at 0 K with static nuclei. One-shot HSE06 is HSE06's energy and levels on r²SCAN+rVV10's orbitals, without self-consistency. It hasn't been checked against measurements. A search with twice the effort, from another seed, found a lower form, by over 0.02 J/m², in 3 of 34 films with an ending or moved ions that keep their phase. The largest gain was 0.09 J/m², or 8% of their mean surface energy. The records give the forms so found, but a film with no such start may have missed as much."], "members": [{"member": "n = 1", "r²SCAN+rVV10": 2.72}, {"member": "n = 4", "r²SCAN+rVV10": -0.83}]}]}